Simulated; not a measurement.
{"subject": "Segregation of Si in place of Co to the coincidence interface of Si-terminated CoSi2(111) with Ti(0001)", "series": ["Guests in place of Co at the coincidence interface of Si-terminated CoSi2(111) with Ti(0001), in which the guest changes", "Si in place of Co at the interfaces of CoSi2 (fluorite), in which the other material or the faces that meet changes"], "method": "Plane-wave PAW r²SCAN, at a cutoff of 510 eV, with no spin–orbit coupling, zero-point energy or entropy. The periodic cell has 153 sites and one guest for every 0.86 nm² of the interface, 9.9 Å from its images. Its size is fixed, and its second interface, whose atoms are held, is 15.2 Å away across the CoSi2. The learned potential PET-MAD proposed forms at the interface from 30 starts. r²SCAN relaxed 3 of those forms, mostly the likeliest to be lowest. The perfect crystal, in a cell of 96 sites, was searched likewise. A guest beside a vacancy wasn't tried, and a large one may lie lower there. Nor was it tried on the sites of the Ti or inside that, where it may lie lower. Relaxations ran to 0.015 eV/Å, looser than the program's default, on 4 k-points with a Gaussian smearing of 0.25 eV. Each energy is a single point on 30 k-points, at a smearing of 0.15 eV, with a search for lower electronic states, extrapolated to no smearing. In those the program solves a few k-points and interpolates to the rest, which isn't its default, and the search's trials take a coarser mesh. The other cells' meshes are about as dense. The other methods are such single points on r²SCAN's lowest structures, scaled to their own volume of CoSi2: PBEsol (390 eV, lengths × 0.9993) and RPBE (390 eV, lengths × 1.0144). Neighbours are an element's atoms up to 1.25 times as far as its nearest. A Bader charge is left out where the program warned that the basins are ill-defined. A segregation energy is a form's energy less that of the guest's lowest form in the perfect crystal, so a negative one means that the interface binds it. Whether the guest would dissolve or precipitate isn't tested.", "known_errors": "In our tests on 6 cases at interfaces, twice the area moved the lowest segregation energy by 0.04 eV on average (8% of the mean size, and at most 0.11 eV), and the change in the work of separation by 0.07 eV on average (8% of the mean size, and at most 0.18 eV). Harder searches on other potentials found a form over 0.05 eV lower, in the bulk or at the interface, in none of 20 random cases, and on the faces in 4 of 20. None of those tests had a compound wire or SiO2. ", "lab_check": "Too few measurements could be compared to pass or fail our segregation energies at interfaces. Against the only one, a loosely measured enthalpy at Al's interface with Al₂O₃, r²SCAN bound the guest too weakly, by 57% of the measured size.", "clean_interface": {"method": "r²SCAN", "surface_cells_of_wire_and_partner": [7, 12], "angle_between_their_shortest_lattice_vectors_deg": 10.9, "wire_strain_percent": 0, "partner_principal_strains_percent": [-2.2, -2.2], "wire_thickness_A": 15.2, "partner_thickness_A": 9.3, "wire_atoms_in_a_full_layer": 21, "wire_atoms_added_at_the_interface": 0, "wires_outer_layers": [{"atoms": 21, "spacing_from_the_partners_first_layer_A": 2.54}], "pairs_across_the_interface": {"Co-Ti": {"shortest_A": 2.64, "within_3.43_A": {"pairs_per_nm2": 22.2, "mean_A": 2.83}}, "Si-Ti": {"shortest_A": 2.46, "within_3.25_A": {"pairs_per_nm2": 37.4, "mean_A": 2.69}}}, "a_layer_of_the_wire": "It has 3 planes, over which its values are means. The outermost plane is 1.81 Å from the partner's first layer.", "work_of_separation_J_m2": 4.07, "work_of_parting_one_layer_within_the_wire_J_m2": 3.36, "partner": "Every layer of it has distorted, by 0.51 to 0.93 Å.", "doubts": ["Some of these results are doubtful; see the notes after them."], "found_by": "learned potentials' searches over translations and the number of the wire's formula units, with the lowest forms relaxed in r²SCAN. The orientation and termination were chosen, and the interface was kept sharp.", "notes_on_the_results": {"doubts": ["It has an electronic state 0.18 eV a cell below the one in which it was relaxed."]}}, "doubts": ["Some of these results are doubtful; see the notes after them."], "in_the_perfect_crystal": [{"form": "in place of Co", "r²SCAN": {"site_without_the_guest": {"neighbours": "8 Si at a mean 2.30 Å", "Voronoi_volume_A3": 10.6}, "guest_to_neighbours_A": {"Si": [2.45, 2.45, 2.45, 2.45, 2.45, 2.45, 2.45, 2.45]}, "guest_Voronoi_volume_A3": 12.7, "largest_move_of_the_host_A": 0.15, "guest_Bader_charge_e": -0.8, "guest_Hirshfeld_moment_muB": 0.0}, "PBEsol": {"guest_Hirshfeld_moment_muB": 0.0}, "RPBE": {"guest_Hirshfeld_moment_muB": 0.0}}], "at_the_interface": [{"form": "in place of Co, 1.5 Å from the plane (the roomiest site)", "such_places_per_nm2": 3.5, "r²SCAN": {"site_without_the_guest": {"neighbours": "7 Si at a mean 2.33 Å and 3 Ti at a mean 2.81 Å", "Voronoi_volume_A3": 11.0}, "guest_to_neighbours_A": {"Si": [2.36, 2.47, 2.48, 2.5, 2.58, 2.6, 2.85], "Ti": [2.5, 2.69, 2.8]}, "guest_Voronoi_volume_A3": 13.1, "largest_move_of_the_host_A": 0.6, "guest_Bader_charge_e": -0.72, "guest_Hirshfeld_moment_muB": 0.01}, "PBEsol": {"guest_Hirshfeld_moment_muB": 0.0}, "RPBE": {"guest_Hirshfeld_moment_muB": 0.0}}, {"form": "in place of Co, 1.6 Å from the plane", "such_places_per_nm2": 3.5, "r²SCAN": {"site_without_the_guest": {"neighbours": "7 Si at a mean 2.31 Å and 3 Ti at a mean 2.87 Å", "Voronoi_volume_A3": 10.9}, "guest_to_neighbours_A": {"Si": [2.47, 2.47, 2.49, 2.5, 2.51, 2.57, 2.95], "Ti": [2.6, 2.61, 2.72]}, "guest_Voronoi_volume_A3": 13.2, "largest_move_of_the_host_A": 0.86, "guest_Bader_charge_e": -0.63, "guest_Hirshfeld_moment_muB": 0.01, "segregation_energy_eV": -0.12}}, {"form": "in place of Co, 1.7 Å from the plane (the tightest site)", "such_places_per_nm2": 1.17, "r²SCAN": {"site_without_the_guest": {"neighbours": "7 Si at a mean 2.28 Å and 1 Ti at a mean 2.64 Å", "Voronoi_volume_A3": 10.7}, "guest_to_neighbours_A": {"Si": [2.33, 2.33, 2.33, 2.43, 2.44, 2.44, 2.44], "Ti": [2.66]}, "guest_Voronoi_volume_A3": 12.3, "largest_move_of_the_host_A": 0.15, "guest_Hirshfeld_moment_muB": 0.0, "segregation_energy_eV": 0.35}}], "cohesion": {"method": "The cell is parted between its two materials by 13 Å of vacuum, with a dipole correction, and relaxed. The change in the work of separation is the guest's energy on the faces less that in its lowest form at the interface (Rice and Wang's measure), so a positive one strengthens it and a negative one embrittles it. This is ideal brittle parting, with no plasticity, and it matters only as far as the guest gathers there. r²SCAN relaxed 2 of the potential's forms on the faces. The two materials stay joined at the cell's second interface.", "lab_check": "This sort missed its lab check, of the sign of a guest's effect on adhesion. With the guest in the lowest form that counted on either face, r²SCAN (in some cases r²SCAN+rVV10) had the right sign in 12 of 13 cases where it lowers a measured adhesion, and in 6 of 11 where it raises one (3 of 11 before we found values on oxides' faces unsound, and stopped counting them). With the guest kept on the wire's face those were 9 of 13 and 9 of 11. Most of the measurements are loose, and a bare face can be far more reactive than a real one.", "doubts": ["Some of these results are doubtful; see the notes after them."], "with_the_guest_on_the_face_of_the_wire": {"form": "in place of Co, 0.2 Å beneath the outermost plane of the face of CoSi2", "r²SCAN": {"site_without_the_guest": {"neighbours": "7 Si at a mean 2.29 Å"}, "guest_off_that_site_A": 0.42, "guest_to_neighbours_A": {"Si": [2.4, 2.4, 2.4, 2.53, 2.53, 2.53, 2.73]}, "largest_move_of_the_host_A": 0.24, "guest_Bader_charge_e": -0.44, "guest_Hirshfeld_moment_muB": 0.0, "change_in_work_function_eV": -0.25, "segregation_energy_eV": -1.45}, "PBEsol": {"guest_Hirshfeld_moment_muB": 0.0}, "RPBE": {"guest_Hirshfeld_moment_muB": 0.0}, "change_in_work_of_separation_eV_per_guest": {"r²SCAN": -1.29, "PBEsol": -1.01, "RPBE": -1.03}, "at_this_coverage": {"r²SCAN": {"J_m2": -0.24, "percent_of_the_clean_work": -5.9}}, "agreement": "The methods agree on the sign. In r²SCAN, PBEsol and RPBE it lowers the work of this parting, which isn't the easiest. They span 0.28 eV, or 22% of the largest."}, "with_the_guest_on_the_face_of_the_other_material": {"form": "in the outermost plane of the face of Ti, with one Co site left empty on the other face", "r²SCAN": {"site_without_the_guest": {"neighbours": "7 Si at a mean 2.29 Å"}, "guest_to_neighbours_A": {"Ti": [2.7, 2.73, 2.74, 2.75, 2.77, 2.77, 2.78, 2.78, 2.79]}, "largest_move_of_the_host_A": 2.6, "guest_Hirshfeld_moment_muB": 0.09, "change_in_work_function_eV": -0.21, "segregation_energy_eV": -2.48}, "PBEsol": {"guest_Hirshfeld_moment_muB": 0.03}, "RPBE": {"guest_Hirshfeld_moment_muB": 0.06}, "change_in_work_of_separation_eV_per_guest": {"r²SCAN": -2.32, "PBEsol": -2.04, "RPBE": -1.78}, "at_this_coverage": {"r²SCAN": {"J_m2": -0.43, "percent_of_the_clean_work": -10.7}}, "agreement": "The methods agree on the sign. In r²SCAN, PBEsol and RPBE it lowers the work of separation of the interface. They span 0.54 eV, or 23% of the largest."}, "notes_on_the_results": {"doubts": ["In r²SCAN, PBEsol and RPBE, on the faces, the cell without the guest is magnetic, and the guest can change its moments.", "The clean CoSi2 parts more easily within itself, so this isn't where the joint would break, and its own atoms may also gain by staying on the other face.", "In its form on the Ti the guest has taken the site of a Ti atom and pushed others inwards, so it lies well below an adatom."]}}, "structure": {"about": "The lowest form at the interface, relaxed in r²SCAN, in Å, from the guest outwards. The interface is normal to z.", "cell": [[9.396, 3.255, 0.0], [-7.517, 6.51, 0.0], [0.0, 0.0, 24.549]], "atoms": "Si 0.00 0.00 0.00; Si 1.78 -1.39 0.66; Si -1.97 1.03 -1.07; Si 2.01 1.00 -1.05; Ti -1.64 1.01 1.60; Si -1.99 -1.41 0.58; Si 0.04 -2.35 -1.06; Si 0.03 -0.14 -2.60; Ti 1.82 0.98 1.72; Ti -0.17 -1.04 2.59; Si 0.10 2.71 0.90; Co -1.87 3.13 -0.15; Co 2.00 3.07 -0.12; Co 3.68 -0.25 -0.11; Co -3.70 -0.14 -0.18; Co -1.83 0.93 -3.28; Co -1.87 -3.38 -0.39; Co 1.90 0.93 -3.26; Co 1.87 -3.45 -0.18; Co 0.04 -2.28 -3.30; Ti 1.17 -3.31 2.45; Si -3.77 2.03 0.55; Si 0.04 4.19 -1.08; Ti -3.53 -0.70 2.52; Si 3.96 1.85 0.52; Si -1.85 3.13 -2.52; Si 1.92 3.12 -2.51; Si -0.12 -4.46 0.46; Ti -1.90 -3.34 2.36; Si -3.74 -0.16 -2.54; Si 3.78 -0.19 -2.50; Si 3.77 -2.36 -1.03; Si 0.04 2.03 -4.09; Si -3.78 -2.35 -1.07; Si 1.91 -3.41 -2.53; Si -1.87 -1.24 -4.10; Si 1.94 -1.23 -4.09; Si -1.86 -3.40 -2.64; Ti 3.72 -2.28 1.84; Ti -1.46 0.22 4.51; Ti 2.00 -0.49 4.28; Ti 0.60 1.88 4.32; Ti -1.40 3.78 2.60; Ti 1.25 4.04 2.74; Ti 4.67 0.19 2.50; Ti -3.76 1.79 3.31; Co 0.04 4.18 -3.32; Co -3.77 -2.32 -3.32; Co 3.79 -2.33 -3.30; Ti -0.35 -2.95 4.72; Si -5.59 0.93 -1.07; Ti 3.43 1.92 4.27; Si 5.71 -1.19 0.46; Si -3.72 2.01 -4.07; Si 3.77 2.03 -4.08; Ti -3.01 -1.99 4.71; Si -1.85 0.94 -5.60; Si 1.91 0.94 -5.59; Ti -5.74 0.75 1.61; Si 0.03 -4.47 -4.09; Si 0.03 -2.30 -5.62; Ti -2.04 2.80 5.12; Ti 2.39 -3.15 4.99; Ti 4.42 -1.41 4.60; Co -5.61 0.93 -3.31; Ti 0.15 -1.04 6.54; Co 0.03 2.02 -6.37; Co -1.85 -1.23 -6.38; Co 1.92 -1.22 -6.37; Ti -3.86 0.79 5.59; Si 0.04 4.20 -5.62; Si 5.67 -1.24 -4.09; Ti 2.00 1.01 6.74; Si -3.73 -2.31 -5.62; Si 0.04 -0.14 -7.14; Si 3.80 -2.31 -5.61; Ti -0.81 1.59 7.06; Ti 1.06 3.68 6.60; Co -3.72 2.03 -6.36; Co 3.78 2.04 -6.37; Co 0.03 -4.47 -6.38; Ti -2.62 -0.76 7.30; Ti 2.76 -1.72 7.12; Si -5.61 0.95 -5.61; Si -1.84 3.11 -7.13; Si 1.91 3.12 -7.14; Ti -6.46 1.22 4.62; Ti -1.90 -3.38 7.05; Si -3.73 -0.14 -7.13; Si 3.80 -0.13 -7.14; Si 1.92 -3.39 -7.13; Si -1.85 -3.39 -7.18; Ti 4.73 0.42 6.63; Ti 1.00 -3.93 7.30; Co 5.68 -1.22 -6.39; Ti 7.06 -1.48 4.76; Si 0.05 2.03 -8.66; Si 1.92 -1.20 -8.66; Si -1.84 -1.22 -8.68; Ti -5.48 -0.23 7.15; Ti -3.72 2.09 8.12; Ti 1.22 -0.49 9.12; Co 0.04 -0.13 -9.44; Ti 1.01 2.31 9.12; Ti -1.27 0.43 9.47; Ti -0.60 -2.45 9.28; Ti 5.73 -2.28 7.40; Si -3.72 2.04 -8.66; Si 3.78 2.04 -8.66; Si 0.03 -4.46 -8.68; Ti 3.54 1.09 9.12; Co -1.82 3.12 -9.42; Co 1.91 3.13 -9.44; Co -3.74 -0.14 -9.42; Co 3.80 -0.12 -9.44; Co 1.91 -3.36 -9.42; Ti -3.25 -2.76 9.28; Co -1.84 -3.38 -9.51; Ti 3.98 -1.52 9.47; Si -1.85 0.94 -10.19; Si 5.68 -1.21 -8.68; Si 1.92 0.96 -10.23; Si 0.05 -2.28 -10.23; Ti -1.84 3.05 10.08; Ti -3.79 -0.07 10.08; Ti 2.00 -3.33 10.08; Si 0.04 4.20 -10.24; Si 3.82 -2.29 -10.19; Si -3.73 -2.29 -10.24; Ti -6.34 0.74 9.47; Si -0.01 1.90 11.41; Si -1.85 -1.29 11.35; Si 2.07 -1.17 11.41; Si -5.61 0.98 -10.19; Si 0.03 -0.12 -11.69; Co 0.11 -2.23 11.94; Co 1.92 0.97 11.95; Si -0.03 -4.41 11.35; Si 3.69 2.17 11.41; Ti 7.74 -1.65 9.28; Si -1.80 3.09 -11.66; Si -3.72 2.05 11.44; Co -1.91 0.90 12.04; Si 1.92 3.15 -11.69; Si -3.78 -0.13 -11.66; Si 1.94 -3.31 -11.66; Si 3.81 -0.12 -11.69; Si -1.84 -3.37 -11.76; Co 0.06 4.13 11.94; Co -3.80 -2.25 11.94; Si 5.76 -1.17 11.35; Co 3.90 -2.32 12.04; Co -5.62 1.07 12.04"}, "notes_on_the_results": {"doubts": ["In r²SCAN, at the interface, the cell without the guest is magnetic, which may be an artefact."]}, "run_times": ["relaxations with the learned potential PET-MAD, which propose the guest's sites, 3 runs (96 to 153 atoms): 52 to 367 s each on 16 vCPUs (AMD EPYC, Intel Xeon).", "r²SCAN relaxation, 8 runs (96 to 153 atoms): 70 to 1,154 s each on 8 vCPUs (AMD EPYC).", "r²SCAN single point, with a search for lower electronic states, in the DFT code, 2 runs (96 atoms): 462 to 477 s each on 8 vCPUs (AMD EPYC).", "PBEsol stresses of the perfect crystal, for its lattice, in the DFT code (3 atoms): 6 s on 16 vCPUs (AMD EPYC).", "PBEsol single point, with a search for lower electronic states, in the DFT code, 2 runs (96 atoms): 176 to 182 s each on 8 vCPUs (AMD EPYC).", "RPBE stresses of the perfect crystal, for its lattice, in the DFT code (3 atoms): 6 s on 16 vCPUs (AMD EPYC).", "RPBE single point, with a search for lower electronic states, in the DFT code, 2 runs (96 atoms): 163 to 236 s each on 8 vCPUs (AMD EPYC).", "r²SCAN single point, with a search for lower electronic states, in the DFT code (153 atoms): 7,226 s on 16 vCPUs (AMD EPYC).", "r²SCAN single point, with a search for lower electronic states, in the DFT code (153 atoms): 1,786 s on 32 vCPUs (Intel Xeon).", "r²SCAN single point, with a search for lower electronic states, in the DFT code, 3 runs (153 atoms): 64 to 299 s each on one H100.", "r²SCAN single point, with a search for lower electronic states, in the DFT code, 2 runs (153 atoms): 53 to 63 s each on one H200.", "PBEsol single point, with a search for lower electronic states, in the DFT code, 3 runs (153 atoms): 32 to 33 s each on one H100.", "PBEsol single point, with a search for lower electronic states, in the DFT code, 2 runs (153 atoms): 17 to 31 s each on one H200.", "RPBE single point, with a search for lower electronic states, in the DFT code, 3 runs (153 atoms): 28 to 49 s each on one H100.", "RPBE single point, with a search for lower electronic states, in the DFT code, 2 runs (153 atoms): 24 to 29 s each on one H200.", "r²SCAN relaxation (153 atoms): 25 s on one H200.", "r²SCAN relaxation, 3 runs (153 atoms): 41 to 431 s each on one H100."]}